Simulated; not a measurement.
{"formula": "Sr2ZrO4", "space_group": "Pbam", "property": "Bader charges", "method": {"name": "r²SCAN, with Bader's analysis of the density", "program": "our DFT code", "known_error": "In our tests on over 100 crystals, our DFT code's and VASP's mean charges of an element differed by 0.01 e in the median, and by about 0.3 e at most, in perchlorates, where our DFT code's match a calculation with all the electrons."}, "notes": ["A Bader charge is not an oxidation state: in a salt it's usually smaller, and in an alloy it also counts how the atoms share the space.", "Our own script averages the atoms' charges, and gives any maximum of the density on a bond between two like atoms of a non-metal or metalloid to those atoms.", "The remaining notes are on the crystal's structure and ground state.", "The gap in r²SCAN is typically 20 to 30% too narrow, by our tests."], "caution": "The crystal's structure or ground state is in some doubt; see the notes after the results.", "structure": {"cell": {"a": 6.052, "b": 10.252, "c": 3.381}, "sites": [["Sr", "4g", 0.0669, 0.3204, 0], ["Zr", "2b", 0, 0, 0.5], ["O", "4g", 0.2146, 0.0458, 0], ["O", "4h", 0.1322, 0.8139, 0.5]], "relaxed_in": "r²SCAN", "starting_structure": "a calculated one from the Open Quantum Materials Database"}, "values": {"mean_charges_e": {"Sr": 1.57, "Zr": 2.62, "O": -1.44}, "mean_basin_volumes_Å3": {"Sr": 16.4, "Zr": 10.5, "O": 15.4}}, "ground_state": {"method": "r²SCAN", "program": "our DFT code", "energy_above_hull_meV_per_atom": 30, "magnetic_order": "none"}, "notes_on_the_results": {"notes": ["The remaining notes are on the crystal's structure and ground state.", "Another structure of this formula, one built by analogy in space group P4_2/ncm, lies 15 meV per atom below the crystal."]}, "run_times": {"this_property": ["Our DFT code, r²SCAN single point with Bader charges (14 atoms, 180 k-points): 17 s on 4 vCPUs (AMD EPYC)."]}}